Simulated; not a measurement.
{"formula": "YCr4Fe8", "space_group": "I4/mmm", "property": "orbital make-up of the electronic states", "method": {"name": "r²SCAN, with Löwdin's projections of the states", "program": "our DFT code", "known_error": "In our tests on 61 crystals, our DFT code and VASP agreed within 0.05 eV on a centre and 1 point on a share nine times in ten, but another choice of orbitals often changes a share by 10 to 60% of itself, and typically moves a centre by 0.1 eV, or by 0.3 for an early metal's d and 0.7 for a metal's p."}, "notes": ["Our DFT code projects the states on free atoms' orbitals, made orthogonal by Löwdin's method, and our own script averages over energy, so counts and shares are approximate.", "A shell's centre is the mean energy of the middle 80% of its filled states, over all its element's atoms, and its marks are the means around their 10% and 90% points. Its count includes its share of the bonds, so a formally empty shell has one too.", "Energies are from the Fermi level, and states are counted down to −12 eV, or −17 for Y 4d and Cr 3d. A shell may have gaps between its marks, so its centre is a mean and needn't be a level. Weight in a distant band can pull a mark far out, and the centre too.", "Densities of states are of both spins, and are converged to about 5%, except beside narrow peaks and in dips. Those at the Fermi level are averaged over about 0.1 eV, so beside a steep edge they take in its tail.", "The rest of the states lies in shells that aren't named, such as most elements' outer s, or in no orbital, as between the atoms. Most metals' empty p shells aren't projected on, so their neighbours' counts and shares take in part of that weight.", "The d shell of Y is wide enough to take in part of the neighbours' states, so its weight in the filled states and at the Fermi level can be too high.", "The remaining notes are on the crystal's structure and ground state.", "r²SCAN puts the magnetic metals Cr, Fe and Co too low in energy beside many of their compounds, so one that has been made can seem unstable, most of all where that element is among its competing phases.", "r²SCAN can give a metal moments that are too large, or that the real one lacks, and can choose the wrong order."], "structure": {"cell": {"a": 8.457, "c": 4.706}, "sites": [["Y", "2a", 0, 0, 0], ["Cr", "8i", 0.3745, 0, 0], ["Fe", "8f", 0.25, 0.25, 0.25], ["Fe", "8j", 0.2751, 0.5, 0]], "relaxed_in": "r²SCAN", "starting_structure": "a calculated one from the Materials Project"}, "values": {"filled_shells": {"Y 4d": {"electrons_per_atom": 2.3, "centre_eV": -2.35, "lower_mark_eV": -4.8, "upper_mark_eV": -0.6}, "Cr 3d": {"electrons_per_atom": 5.2, "centre_eV": -2.03, "lower_mark_eV": -4.0, "upper_mark_eV": -0.5}, "Fe 3d": {"electrons_per_atom": 6.7, "centre_eV": -2.56, "lower_mark_eV": -4.4, "upper_mark_eV": -0.8}}, "states_at_the_fermi_level_per_eV_per_atom": 0.74, "mean_states_per_eV_per_atom_in_ranges_from_the_fermi_level": {"−1.5 to 0 eV": 1.27, "−0.3 to 0 eV": 0.98, "0 to 0.3 eV": 0.51, "0 to 1.5 eV": 0.98}, "shares_at_the_fermi_level_percent": {"Fe 3d": 43, "Cr 3d": 40, "Y 4d": 4, "the rest": 13}, "states_at_the_fermi_level_per_eV_per_atom_of_its_element": {"Y 4d": 0.42, "Cr 3d": 0.96, "Fe 3d": 0.51}}, "ground_state": {"method": "r²SCAN", "program": "our DFT code", "energy_above_hull_meV_per_atom": 197, "magnetic_order": "ferrimagnetic"}, "notes_on_the_results": {"notes": ["Within 1.5 eV of the Fermi level the density of states, per eV and atom and averaged over about 0.1 eV, is highest (1.88) at −1.25 eV. Within 1.5 eV of the Fermi level it is lowest (0.45) at +0.20 eV.", "The remaining notes are on the crystal's structure and ground state.", "The search of magnetic orders also led to another form, with space group Fmm2 and 13.50 Å³ per atom, which is 39 meV per atom lower, and which the energy above the hull doesn't count."]}, "run_times": {"this_property": ["Our DFT code, r²SCAN single point with density of states (13 atoms, 9×9×9 k-mesh, 16×16×16 k-mesh for the density of states, spin-polarised): 1.8 min on 16 vCPUs (AMD EPYC)."]}}